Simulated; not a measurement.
{"formula": "Si2NCl5", "space_group": "P2_1/c", "property": "Bader charges", "method": {"name": "r²SCAN+rVV10, with Bader's analysis of the density", "program": "our DFT code", "known_error": "In our tests on over 100 crystals, our DFT code's and VASP's mean charges of an element differed by 0.01 e in the median, and by about 0.3 e at most, in perchlorates, where our DFT code's match a calculation with all the electrons."}, "notes": ["A Bader charge is not an oxidation state: in a salt it's usually smaller, and in an alloy it also counts how the atoms share the space.", "Our own script averages the atoms' charges, and gives any maximum of the density on a bond between two like atoms of a non-metal or metalloid to those atoms.", "The remaining notes are on the crystal's structure and ground state.", "In a crystal of molecules, the gap in r²SCAN+rVV10 was typically 35 to 45% narrower than by G₀W₀ in our tests."], "structure": {"cell": {"a": 6.342, "b": 12.579, "c": 11.019, "beta": 111.6}, "sites": [["Si", "4e", 0.0678, 0.0908, 0.4919], ["Si", "4e", 0.2939, 0.5043, 0.2731], ["N", "4e", 0.1375, 0.5071, 0.1108], ["Cl", "4e", 0.05, 0.7257, 0.9561], ["Cl", "4e", 0.0978, 0.0289, 0.8778], ["Cl", "4e", 0.3132, 0.1308, 0.4242], ["Cl", "4e", 0.4422, 0.6475, 0.3317], ["Cl", "4e", 0.469, 0.611, 0.6939]], "relaxed_in": "r²SCAN+rVV10", "starting_structure": "a measured one from the Crystallography Open Database"}, "values": {"mean_charges_e": {"Si": 3.09, "N": -2.36, "Cl": -0.76}, "mean_basin_volumes_Å3": {"Si": 3.9, "N": 18.2, "Cl": 34.6}}, "ground_state": {"method": "r²SCAN+rVV10", "program": "our DFT code", "energy_above_hull_meV_per_atom": 30, "magnetic_order": "none"}, "notes_on_the_results": {"notes": ["The basins leave out 3% of the cell, where the density is under 0.001 electrons per bohr³.", "The remaining notes are on the crystal's structure and ground state.", "Its volume ends 7% smaller than in the measured structure from which it began. The calculation leaves out thermal and zero-point expansion."]}, "run_times": {"this_property": ["Our DFT code, r²SCAN+rVV10 single point with Bader charges (32 atoms, 63 k-points): 39 s on 16 vCPUs (Intel Xeon)."]}}